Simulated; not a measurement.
{"formula": "RbAlH2", "space_group": "Pnma", "property": "spin–orbit splittings at the band edges", "method": {"name": "r²SCAN with spin–orbit coupling", "program": "dft", "known_error": "In our tests on 11 semiconductors with no atom heavier than tellurium, r²SCAN's split-off energies were typically 5% under the measured ones (in Carrier and Wei, arXiv:cond-mat/0403409), while its gaps are usually too narrow, and its spin splittings have had only one test against measurement (Sakano et al., arXiv:1205.3005)."}, "notes": ["The bands, and so the gap, were made self-consistent with spin–orbit coupling, with no atom moved.", "The crystal has an inversion, which with time reversal keeps every level twofold, so no band's spins are split.", "The remaining notes are on the crystal's structure and ground state.", "The gap in r²SCAN is typically 20 to 30% too narrow, by our tests."], "values": {"r²SCAN_gap_without_the_coupling_eV": 1.51, "r²SCAN_gap_with_the_coupling_eV": 1.51, "valence_top_at": "Γ", "conduction_bottom_at": "Γ", "valence_spin_splitting_meV": 0, "valence_spin_splitting_coefficient_α_eV_Å": 0, "conduction_spin_splitting_meV": 0, "conduction_spin_splitting_coefficient_α_eV_Å": 0}, "structure": {"cell": {"a": 7.493, "b": 4.672, "c": 9.609}, "sites": [["Rb", "4c", 0.1155, 0.25, 0.1718], ["Al", "4c", 0.0681, 0.25, 0.5378], ["H", "4c", 0.1034, 0.25, 0.7101], ["H", "4c", 0.2834, 0.25, 0.4863]], "relaxed_in": "r²SCAN", "starting_structure": "a guess, made by putting other elements into another crystal's structure, and relaxing or resizing it with learned potentials"}, "ground_state": {"method": "r²SCAN", "program": "dft", "energy_above_hull_meV_per_atom": 3, "magnetic_order": "none"}, "notes_on_the_results": {"notes": ["Without the coupling, neither edge is a threefold level that lies clear of the other bands, so no split-off energy is given."]}, "run_times": {"this_property": ["r²SCAN+SOC single point with band energies (16 atoms, 45 k-points, with a search for the band edges over many further k-points): 11 s on 16 vCPUs (Intel Xeon)."]}}